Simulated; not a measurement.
{"reaction": "SiH2Br2 → SiHBr + HBr", "what": "Reductive elimination of H–Br from dibromosilane, in the gas", "about": "Each species is calculated as one uncharged molecule in vacuum, in its lowest form found, whatever its form in a real solid, liquid or vapour. Molecules are chosen to fill series, and some have never been made.", "series": ["Reductive elimination of H–X from SiH2X2, in the gas"], "method": {"program": "The DFT code, in Gaussian basis sets, with all electrons and scalar relativity (X2C).", "structures": "Shapes, conformers and spins were searched with the learned potential OrbMol-v2. The lowest few of each spin were then relaxed in PBE0-D3(BJ), which also gave the harmonic vibrations. That used x2c-TZVPPall on C and H, and the energies' basis on other atoms.", "energies": "Single points on those structures, each with a search for lower electronic states, in x2c-TZVPPall (quadruple zeta from K on) with added diffuse functions, and with no counterpoise correction. Open shells are unrestricted, and so is a singlet where that lowers it. Each species has the spin that is lowest in ωB97M-V, which is the main method. ωB97M(2) is a double hybrid.", "CCSD(T)": "On restricted Hartree–Fock orbitals, in x2c-TZVPPall, plus MP2's change on going to x2c-QZVPPall with added diffuse functions. Hf to Hg instead have cc-pwCVTZ-PP and cc-pwCVQZ-PP, with core potentials. The valence is correlated, with any shells just under it, and the rest is frozen. It isn't extrapolated to a complete basis.", "thermal_terms": "An ideal gas at 1 bar, of rigid rotors with PBE0-D3(BJ)'s unscaled harmonic vibrations. The entropy of modes under about 100 cm⁻¹ is damped by Grimme's formula. Only one conformer counts, so entropies and free energies of floppy molecules are rough. All the methods share these terms, and the spin–orbit shift.", "charges_and_bond_orders": "Intrinsic charges and spin populations come from the DFT code's own form of intrinsic atomic orbitals, and bond orders are Wiberg–Mayer indices in similar orbitals.", "spin_orbit_coupling": "Only degenerate radicals' first-order lowering is counted, from their PBE0 orbitals, or for a free atom from the DFT code's built-in PBE atom."}, "check_against_measurements": "On 16 measured enthalpies of reductive elimination (of H2, CH4, SiH4 or a halogen, mostly from groups 13 and 14), ωB97M-V is off by a mean of 11 kJ/mol (3.7%), and passes the marks that were set beforehand. Its changes between like molecules are 14% off, and 16 of the 16 clear ones have the right sign. The other methods' mean errors are PBE0-D3(BJ) 2.6% on 17, r²SCAN-D4 5.1% on 17, ωB97M(2) 2.3%, CCSD(T) 2.1% on 17. Cases that the two ωB97M functionals were probably fitted to don't count for those.", "check_of_the_search": "Of 139 random reactions that were searched again, with 2.5 times the effort and other random starts, 0 of 263 species and 2 of 32 saddles came out over 4 kJ/mol lower. The largest fall in a barrier was 41 kJ/mol (13%). The reaction enthalpies moved by a mean of 0.1 kJ/mol (0.04%). That leaves out 1 whose repeat hadn't ended.", "products_less_reactants": {"enthalpy_at_298_K_kJ_per_mol": {"ωB97M-V": 262.8, "PBE0-D3(BJ)": 277.0, "r²SCAN-D4": 284.7, "ωB97M(2)": 269.1, "CCSD(T)": 266.8}, "agreement": "The 5 values agree on its sign. They span 22 kJ/mol, or 8% of ωB97M-V's.", "its_parts_kJ_per_mol": {"ωB97M-V electronic energy": 273.4, "spin–orbit shift": 0.0, "PBE0-D3(BJ) zero-point energy": -15.9, "heating to 298 K": 5.3}, "PBE0-D3(BJ)_entropy_at_298_K_J_per_mol_K": 152, "ωB97M-V_Gibbs_energy_at_1_bar_kJ_per_mol": {"298 K": 218, "500 K": 187, "700 K": 156}, "D3(BJ)_dispersion's_part_of_PBE0's_value_kJ_per_mol": 6.6}, "barrier": {"path": "One step, in the reactant's spin, in which a hydrogen moves from the centre to the ligand, which leaves. No other mechanism was searched, and one may be faster.", "search": "It's the lowest found in 16 tries with the learned potential OrbMol-v2, refined in ωB97M-V. It was followed downhill to both sides in ωB97M-V too.", "check_against_measurements": "This reaction counts as unchecked, as the check had too few cases like it. A check on 9 measured activation energies (of β-hydride elimination from alkyls of B, Al and Ga, and of the decay of SiH4, Si2H6 and GeH4) missed its marks, as only 5 gave a saddle in PBE0. With ωB97M-V added for such saddles, 9 of the same cases give one, and ωB97M-V is off by a mean of 10 kJ/mol (6.3%), and most on Si2H6, whose saddle lies under its products. Its changes between like molecules are 83% off, and too few are clear for a verdict.", "notes": ["PBE0-D3(BJ) gave no saddle here that could be followed down to both sides, so for this barrier the structures and vibrations of the saddle and the reactants are ωB97M-V's."], "from_the_separate_reactants_to_the_saddle_without_tunnelling": {"enthalpy_at_298_K_kJ_per_mol": {"ωB97M-V": 270.9, "PBE0-D3(BJ)": 253.5, "r²SCAN-D4": 249.5, "ωB97M(2)": 277.3, "CCSD(T)": 270.8}, "agreement": "The 5 values agree on its sign. They span 28 kJ/mol, or 10% of ωB97M-V's.", "its_parts_kJ_per_mol": {"ωB97M-V electronic energy": 284.0, "spin–orbit shift": 0.0, "ωB97M-V zero-point energy": -13.9, "heating to 298 K": 0.8}, "ωB97M-V_entropy_at_298_K_J_per_mol_K": 19, "ωB97M-V_Gibbs_energy_at_1_bar_kJ_per_mol": {"298 K": 265, "500 K": 262, "700 K": 259}, "D3(BJ)_dispersion's_part_of_PBE0's_value_kJ_per_mol": -0.2}, "saddle_in_ωB97M-V_with_PBE0's_charges_and_orders": {"imaginary_wavenumber_cm⁻¹": 718, "breaking": [{"bond": "Si–H", "length_Å": 1.708, "order": 0.5}, {"bond": "Si–Br", "length_Å": 2.721, "order": 0.61}], "forming": [{"bond": "Br–H", "length_Å": 1.63, "order": 0.46}], "moving_hydrogen's_intrinsic_charge_e": 0.09, "centre's_intrinsic_charge_e": 0.41, "atoms_Å": "Si 0.000 0.000 0.000; H 1.470 0.799 -0.342; H -0.298 -0.121 1.453; Br 2.656 0.153 0.570; Br -0.208 -2.098 -0.699"}}, "rates": {"method": "Transition-state theory for this one path, with no tunnelling or recrossing. It's capped where the step or its reverse would outrun the collisions of hard spheres 5 Å across. It's the forward rate alone, in the high-pressure limit, so a small molecule at a reactor's pressure can be far slower, and a surface far faster. The rates aren't checked against measurements, and an error of 10 kJ/mol changes one 8-fold at 300 °C. The methods share their entropies, whose error can be tenfold too, and isn't in the spread.", "200 °C": {"log10_of_the_rate_per_s": {"ωB97M-V": -16.0, "PBE0-D3(BJ)": -14.1, "r²SCAN-D4": -13.7, "ωB97M(2)": -16.7, "CCSD(T)": -16.0}, "spread_across_methods_in_powers_of_ten": 3.0, "in_ωB97M-V": {"set_by": "the saddle", "ΔH_kJ_per_mol": 271, "log10_of_the_prefactor_of_exp(−ΔH/RT)_per_s": 13.9}}, "300 °C": {"log10_of_the_rate_per_s": {"ωB97M-V": -10.7, "PBE0-D3(BJ)": -9.1, "r²SCAN-D4": -8.8, "ωB97M(2)": -11.3, "CCSD(T)": -10.7}, "spread_across_methods_in_powers_of_ten": 2.5, "in_ωB97M-V": {"set_by": "the saddle", "ΔH_kJ_per_mol": 271, "log10_of_the_prefactor_of_exp(−ΔH/RT)_per_s": 14.0}}, "400 °C": {"log10_of_the_rate_per_s": {"ωB97M-V": -7.0, "PBE0-D3(BJ)": -5.6, "r²SCAN-D4": -5.3, "ωB97M(2)": -7.5, "CCSD(T)": -7.0}, "spread_across_methods_in_powers_of_ten": 2.2, "in_ωB97M-V": {"set_by": "the saddle", "ΔH_kJ_per_mol": 271, "log10_of_the_prefactor_of_exp(−ΔH/RT)_per_s": 14.0}}}, "species": [{"species": "SiH2Br2", "name": "dibromosilane", "formula": "H2Br2Si", "spin": "singlet", "starts_relaxed": {"by the learned potential": 16, "by DFT, until clearly higher": 3}, "in_PBE0-D3(BJ)": {"bonds_to_the_centre": [{"ligand": "H", "count": 2, "distances_Å": {"Si–H": 1.475}, "bond_order": 0.91, "relaxed_force_constant_N_per_m": 294, "ligand's_intrinsic_charge_e": -0.11}, {"ligand": "Br", "count": 2, "distances_Å": {"Si–Br": 2.205}, "bond_order": 0.95, "relaxed_force_constant_N_per_m": 237, "ligand's_intrinsic_charge_e": -0.25}], "angles_degrees": {"Br–Si–Br": [111], "Br–Si–H": [108], "H–Si–H": [113]}, "centre's_charge_e": {"intrinsic": 0.72, "Bader": 2.69}, "dipole_moment_D": 1.04, "highest_filled_level_eV": -8.6, "orbital_gap_eV": 7.78, "zero_point_energy_kJ_per_mol": 50.9, "entropy_at_298_K_J_per_mol_K": 310, "strongest_harmonic_infrared_bands_[cm⁻¹,km/mol]": [[469, 100], [832, 256], [935, 101], [2258, 57], [2276, 58]], "atoms_Å": "Si 0.000 0.000 0.000; H -0.042 1.092 -0.991; H -0.880 0.251 1.157; Br 2.071 -0.198 0.731; Br -0.661 -1.856 -0.988"}}, {"species": "SiHBr", "name": "bromohydridosilicon", "formula": "HBrSi", "spin": "singlet", "spins_tried": ["singlet", "triplet"], "starts_relaxed": {"by the learned potential": 14, "by DFT, until clearly higher": 6}, "in_PBE0-D3(BJ)": {"bonds_to_the_centre": [{"ligand": "H", "count": 1, "distances_Å": {"Si–H": 1.527}, "bond_order": 0.96, "relaxed_force_constant_N_per_m": 233, "ligand's_intrinsic_charge_e": -0.12}, {"ligand": "Br", "count": 1, "distances_Å": {"Si–Br": 2.242}, "bond_order": 1.18, "relaxed_force_constant_N_per_m": 209, "ligand's_intrinsic_charge_e": -0.22}], "angles_degrees": {"Br–Si–H": [94]}, "centre's_charge_e": {"intrinsic": 0.34, "Bader": 1.35}, "dipole_moment_D": 0.97, "highest_filled_level_eV": -6.98, "orbital_gap_eV": 3.9, "zero_point_energy_kJ_per_mol": 19.2, "entropy_at_298_K_J_per_mol_K": 263, "strongest_harmonic_infrared_bands_[cm⁻¹,km/mol]": [[411, 65], [772, 41], [2021, 244]], "atoms_Å": "Si 0.000 0.000 0.000; H 1.175 -0.916 0.334; Br -0.218 0.753 2.101"}}, {"species": "HBr", "name": "hydrogen bromide", "formula": "HBr", "smiles": "Br", "spin": "singlet"}], "run_times": ["search over shapes, conformers and spins, with the learned potential OrbMol-v2, 3 runs (2 to 5 atoms): 10 to 26 s each on 4 vCPUs (AMD EPYC).", "PBE0-D3(BJ) relaxations and vibrations, in the DFT code, 3 runs (2 to 5 atoms): 6 to 143 s each on 4 vCPUs (AMD EPYC).", "single points in four functionals, with PBE0's charges and bond orders, in the DFT code, 5 runs (2 to 5 atoms): 10 to 51 s each on 4 vCPUs (AMD EPYC).", "CCSD(T) in a triple-zeta basis, and MP2 in a quadruple-zeta one, in the DFT code, 3 runs (5 atoms): 16 to 23 s each on 8 vCPUs (AMD EPYC).", "CCSD(T) in a triple-zeta basis, and MP2 in a quadruple-zeta one, in the DFT code, 2 runs (2 to 3 atoms): 3 to 9 s each on 4 vCPUs (AMD EPYC).", "search for the saddle point, with the learned potential OrbMol-v2 (5 atoms): 61 s on 4 vCPUs (AMD EPYC).", "PBE0-D3(BJ) saddle search and vibrations, in the DFT code (5 atoms): 410 s on 4 vCPUs (AMD EPYC).", "ωB97M-V saddle search, relaxations and vibrations, in the DFT code (5 atoms): 690 s on 4 vCPUs (AMD EPYC)."]}